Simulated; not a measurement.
{"title": "A matched pair for the selective deposition of Mo: MoOCl₄, with no inhibitor, on NiAl(110) and on SiO₂", "precursor": "MoOCl₄ [tetrachlorooxomolybdenum]", "co-reactant": "H₂ [hydrogen]", "series": ["Selective deposition: MoOCl₄ [tetrachlorooxomolybdenum], with no inhibitor, on two surfaces. The first is each member in turn, and the second is amorphous SiO₂ with 4.1 OH per nm²", "Selective deposition: each precursor, with no inhibitor, on two surfaces. The first is bare NiAl(110), and the second is amorphous SiO₂ with 4.1 OH per nm²"], "method": "Plane-wave PAW DFT, on periodic slabs. Learned potentials quenched any glass and proposed the poses and paths, and r²SCAN+rVV10 refined the lowest, so it gives the structures, bond lengths and charges. The other functionals' energies are single points on those structures, with hybrids only where the slab has a gap. A lower pose or path may exist, and only a few sorts of first reaction were searched.", "known_errors": "Such calculations failed our test of whether they predict a measured selectivity. A kinetic rule, which we fixed beforehand, turned their energies into a call of growth on one surface, on the other, or with no selectivity. It was right for 22 of 50 published cases (44%), where always saying “no selectivity” is right for 25. Of the 25 selective cases it got 6 and had 3 backwards, and it called 9 of the other 25 selective. Where all the functionals agreed it was right for 19 of 38. On 24 further cases it got 11, as does that same guess. This tests the slabs, the energies and that rule together, and says nothing of any one energy's accuracy. The simpler comparisons of rates that are given here weren't tested themselves, and neither they nor the methods' agreement should be read as a forecast of whether or where a film grows. Each surface is one small, ideal patch, which is taken to stay as it is. A rate is that of the most reactive site that was found, however scarce, so a face with few such sites can seem as reactive as one with many. Steps, grain boundaries, dirt, later reactions, the precursor's decomposition in the gas and the growth of nuclei are left out, so a ratio of first steps' rates isn't a film's selectivity. This method's transition states missed our check against measurements: r²SCAN+rVV10 put 18 of 19, mostly of small molecules on silicon and metals, lower against the gas than experiments do, and was off by 0.38 eV on average (76% of their mean size, or 3.7 decades in a rate at 250 °C), and rev-vdW-DF2 by 0.30 eV (59%). A second check judged r²SCAN+rVV10's mean errors by pass marks that we fixed beforehand. Its measurements are mostly of small molecules, and its desorptions mostly of weakly bound ones, near 200 K. The 55 free-energy barriers to desorption from metals were 22% off, mostly too high, which passes, but is no better than guessing one value for all (rev-vdW-DF2 was 30% off, mostly too low, and misses). Without Au and Ag r²SCAN+rVV10's error is 32%, which would miss. The 31 on bare oxides and graphite were 18% off, which passes (rev-vdW-DF2 was 29% off, and misses). The 20 prefactors of desorption were 1.5 decades off, mostly too high, which only just passes, but is no better than guessing one value for all. The 16 free-energy barriers to a first reaction on metals were 26% off, mostly too low, which misses (rev-vdW-DF2 was 26% off, mostly too low, and misses). The 14 free-energy barriers to a layer's decomposition on metals were 51% off, mostly too high, which misses, and is no better than guessing one value for all (rev-vdW-DF2 was 50% off, and misses). The worst was four times too high, in a perfect layer that left its fragments no free site, and 3 more layers gave no value. The 10 chances that a precursor reacts at a collision were 4.2 decades off, too high in 8, which misses, and is no better than guessing one value for all (rev-vdW-DF2 was 4.0 decades off, too high in 8, and misses). About half of those references are our estimates from the dose that saturates a face, whereas the calculation is for its best site. The 12 chances that H₂ or CH₄ reacts at a collision with a metal were 1.6 decades off, too high in 12, which passes (rev-vdW-DF2 was 1.0 decades off, too high in 10, and passes). The 43 full layers' densities were 27% off, which misses. On metals the outcome was right for 42 of 43 molecules that react on heating, and 18 of 27 that leave whole, which misses. Another 5 of its slowest cases hadn't ended. No rate was checked for a precursor of Mo, Ru or Hf, on a native oxide, or for any precursor on a layer. The SiO₂ slab isn't in its lowest form. The values here count from the slab as it was prepared, unless they say otherwise.", "definitions": "Energies are electronic ones, in eV, with no zero-point term. A binding energy, a top and a reaction energy count from the surface and the molecule apart, and are negative where they lie lower. A reaction's top is its highest saddle, or what stands in for one, and its products may lie higher still. Its barrier is that top above the whole molecule's bound state, as it's given. No barrier was searched between that state and the gas or a path's start, so the desorption barrier is taken as the binding's size. A reaction's values are those of the site where its path was followed, and its product may lie lower at another. A table of the fastest reaction's rates takes each method's own fastest at each temperature. A star marks what is bound to the surface, and ·H a molecule or ligand that has taken up a hydrogen.", "rates": {"about": "Rates are by transition-state theory, from each named method's energies on r²SCAN+rVV10's structures, with a value for each temperature. The spread is the range of the methods' logarithms. rev-vdW-DF2 and optB88-vdW are close kin, so their agreement shows little. Gases are ideal, with their translation, rigid rotation, symmetry number and spin. Calculated vibrations are r²SCAN+rVV10's harmonic ones, of the whole molecule and of the surface's light atoms that it engages. A small imaginary one counts as real, and any under 50 cm⁻¹ is raised to that. Estimated vibrations come from a rule of ours, which turns a gas's rigid motions into soft vibrations and is fitted to calculated ones, so their prefactors are only typical ones. On 919 calculated states, most of them outside that fit, it misses the free energy's thermal part by 12% on average (about 13-fold in a rate at 280 °C), and by far more with bulky ligands, so it's shifted to match a like calculated state where there is one. Where H₂ meets a precursor's fragment, the estimate for a top or an added product is instead the median of the like calculated ones, which misses those by 7% on average. Every site is taken to cover 0.2 nm², to match the calculated one, to ignore its neighbours and to trap each molecule that strikes it while it's empty. Desorption follows from that by detailed balance. “At once” marks a constant over kT/h, about 10¹³ s⁻¹, where this theory fails and no spread is given. A reaction's rate is how fast an unreacted site is converted for good, if that were its only reaction. A product can fall back until its by-product leaves, or until a further step uses it up, which is assumed to take a second. Only the time that a site spends unreacted is counted, so a rate can exceed that step's. An H atom that splits off an arriving molecule on a metal is assumed not to return. The rate includes the wait for a molecule, so it can't exceed the collisions, and methods that all reach that limit may still differ on the barrier. Tunnelling, other conformers and a weakly bound molecule's free gliding are left out, so the spread isn't the whole error. These are single steps on an ideal face, and not rates of growth.", "celsius": [250, 400, 550], "pressures_Pa": {"precursor": 10, "co-reactant": 100}}, "surfaces": {"NiAl(110)": {"is": "bare NiAl(110)", "work_function_eV": {"r²SCAN+rVV10": 4.87}}, "SiO₂": {"is": "amorphous SiO₂ with 4.1 OH per nm²", "note": "This is one patch of 1.5 nm² of one glass, whose sites differ from each other and from other patches'. It has strained small rings, and hollows about 5 Å deep.", "slab's_band_edges_from_the_vacuum_eV": {"r²SCAN+rVV10": {"highest_filled": -8.15, "lowest_empty": -1.93}, "HSE06-D3(BJ)": {"highest_filled": -9.09, "lowest_empty": -1.75}}}}, "precursor_on_the_clean_surfaces": {"NiAl(110)": {"cell": "0.92 nm², 64 atoms before the gas, 3×3 k-points and 540 eV", "whole_molecule": {"held_by": "1 bond between its O and the face's Al, 3 bonds between its Cl and the face's Al, 1 bond between its Mo and the face's Ni and 2 bonds between its Mo and the face's Al", "shortest_distances_Å": {"its O to the face's Al": 1.83, "its Cl to the face's Al": 2.25, "its Mo to the face's Ni": 2.59}, "its_most_stretched_bond": "Mo–Cl, by 18%", "bader_charge_of_the_bound_molecule_e": -2.04, "binding_energy_eV": {"r²SCAN+rVV10": -3.22, "rev-vdW-DF2": -2.77, "optB88-vdW": -2.94, "spread": "0.45 eV (14%)"}, "vibrations": "calculated", "desorption": {"log10_prefactor_per_second_at_400_C": 16.8, "log10_rate_constant_per_second": {"r²SCAN+rVV10": [-13.0, -6.3, -2.1], "rev-vdW-DF2": [-8.7, -3.0, 0.6], "optB88-vdW": [-10.3, -4.2, -0.4], "spread": [4.3, 3.3, 2.7]}}}, "fastest_reaction_by_r²SCAN+rVV10_at_400_C": {"equation": "MoOCl₄ → MoCl₄* + O*", "doubts": ["Some of these results are doubtful; see the notes after them."], "sort": "scission of its Mo–O bond", "lengths_at_its_top_Å": {"Mo–O, parting": 2.6}, "bader_charge_of_the_gas's_atoms_at_its_end_e": -3.18, "barrier_eV": {"r²SCAN+rVV10": 0.26, "rev-vdW-DF2": 0.48, "optB88-vdW": 0.43, "spread": "0.22 eV (85%)"}, "top_eV": {"r²SCAN+rVV10": -2.97, "rev-vdW-DF2": -2.29, "optB88-vdW": -2.51, "spread": "0.68 eV (23%)"}, "reaction_energy_eV": {"r²SCAN+rVV10": -3.66, "rev-vdW-DF2": -2.93, "optB88-vdW": -3.16, "spread": "0.73 eV (20%)"}, "vibrations": "calculated", "log10_prefactor_per_second_at_400_C": 12.5, "notes_on_the_results": {"doubts": ["By r²SCAN+rVV10 at 400 °C its product mostly falls back, so its rate rests on the assumed further step, and would be higher if that is quicker, as when its parts move apart on the metal or one of them desorbs.", "One of its bonds parts where no saddle was located, so its saddle is that of another stage."]}}, "log10_rate_of_the_fastest_reaction_per_site_per_second": {"r²SCAN+rVV10": [3.4, 2.5, 2.0], "rev-vdW-DF2": [2.2, 1.7, 1.3], "optB88-vdW": [1.4, 1.0, 0.8], "spread": [2.0, 1.5, 1.2]}, "other_reactions": [{"equation": "MoOCl₄ → MoOCl₃* + Cl*", "r²SCAN+rVV10": {"top_eV": -3.21, "reaction_energy_eV": -3.51}, "notes_on_the_results": {"doubts": ["At 400 °C its product mostly falls back."]}}]}, "SiO₂": {"cell": "1.45 nm², 101 atoms before the gas, 1×1 k-points and 540 eV", "whole_molecule": {"held_by": "1 bond between its Mo and the face's O and 1 hydrogen bond between its Cl and the face's H", "shortest_distances_Å": {"its Mo to the face's O": 2.42, "its Cl to the face's H": 2.36}, "its_most_stretched_bond": "Mo–Cl, by 4%", "bader_charge_of_the_bound_molecule_e": -0.02, "binding_energy_eV": {"r²SCAN+rVV10": -0.96, "rev-vdW-DF2": -0.78, "optB88-vdW": -0.95, "HSE06-D3(BJ)": -0.97, "ωB97M-V": -0.99, "spread": "0.21 eV (22%)"}, "vibrations": "calculated", "desorption": {"log10_prefactor_per_second_at_400_C": 17.2, "log10_rate_constant_per_second": {"r²SCAN+rVV10": [9.2, 11.0, 12.1], "rev-vdW-DF2": [10.9, 12.3, 13.2], "optB88-vdW": [9.3, 11.0, 12.1], "HSE06-D3(BJ)": [9.0, 10.9, 12.0], "ωB97M-V": [8.9, 10.7, 11.9], "spread": [2.0, 1.6, 1.3]}}}, "fastest_reaction_by_r²SCAN+rVV10_at_400_C": {"equation": "O–H* + MoOCl₄ → O–MoOCl₃* + HCl", "doubts": ["Some of these results are doubtful; see the notes after them."], "sort": "exchange of its Cl with the face's O–H", "lengths_at_its_top_Å": {"O–Mo, forming": 3.18}, "barrier_eV": {"r²SCAN+rVV10": 0.66, "rev-vdW-DF2": 0.58, "optB88-vdW": 0.61, "HSE06-D3(BJ)": 0.63, "ωB97M-V": 0.68, "spread": "0.10 eV (15%)"}, "top_eV": {"r²SCAN+rVV10": -0.3, "rev-vdW-DF2": -0.2, "optB88-vdW": -0.33, "HSE06-D3(BJ)": -0.34, "ωB97M-V": -0.31, "spread": "0.14 eV (47%)"}, "reaction_energy_with_the_by_product_in_the_gas_eV": {"r²SCAN+rVV10": 0.03, "rev-vdW-DF2": 0.08, "optB88-vdW": -0.03, "HSE06-D3(BJ)": -0.04, "ωB97M-V": -0.06, "spread": "0.14 eV"}, "the_same_with_the_product_settled_to_a_lower_form_which_the_rates_do_not_use_eV": {"r²SCAN+rVV10": -0.5, "rev-vdW-DF2": -0.35, "optB88-vdW": -0.5, "HSE06-D3(BJ)": -0.54, "ωB97M-V": -0.63, "spread": "0.28 eV (56%)"}, "desorption_barrier_of_the_by_product_eV": {"r²SCAN+rVV10": 0.5, "rev-vdW-DF2": 0.4, "optB88-vdW": 0.44, "HSE06-D3(BJ)": 0.42, "ωB97M-V": 0.36, "spread": "0.14 eV (28%)"}, "vibrations": "calculated", "log10_prefactor_per_second_at_400_C": 13.0, "notes_on_the_results": {"doubts": ["Its top is that of an earlier step, on the one way that DFT traced back from its path's start, and another way might be lower."]}}, "log10_rate_of_the_fastest_reaction_per_site_per_second": {"r²SCAN+rVV10": [1.4, 1.0, 0.8], "rev-vdW-DF2": [0.5, 0.3, 0.2], "optB88-vdW": [1.8, 1.3, 1.0], "HSE06-D3(BJ)": [1.9, 1.4, 1.1], "ωB97M-V": [1.6, 1.1, 0.9], "spread": [1.4, 1.1, 0.9]}, "other_reactions": [{"equation": "O–H* + MoOCl₄ → O–MoCl₄(OH)*", "doubts": ["Some of these results are doubtful; see the notes after them."], "r²SCAN+rVV10": {"top_eV": -0.11, "reaction_energy_eV": -0.13}, "notes_on_the_results": {"doubts": ["At 400 °C its product mostly falls back.", "Its product is only a shoulder just past the saddle, and no settled form of it was found."]}}]}}, "co_reactant_on_the_clean_surface": {"NiAl(110)": {"cell": "0.92 nm², 64 atoms before the gas, 3×3 k-points and 510 eV", "whole_molecule": {"held_by": "2 bonds between its H and the face's Ni", "shortest_distances_Å": {"its H to the face's Ni": 1.59}, "its_most_stretched_bond": "H–H, by 18%", "bader_charge_of_the_bound_molecule_e": -0.07, "binding_energy_eV": {"r²SCAN+rVV10": -0.08, "rev-vdW-DF2": 0.09, "optB88-vdW": 0.17, "spread": "0.25 eV"}, "vibrations": "calculated", "desorption": {"log10_rate_constant_per_second": {"r²SCAN+rVV10": ["at once", "at once", "at once"], "rev-vdW-DF2": ["at once", "at once", "at once"], "optB88-vdW": ["at once", "at once", "at once"]}}}, "fastest_reaction_by_r²SCAN+rVV10_at_400_C": {"equation": "H₂ → H* + H*", "doubts": ["Some of these results are doubtful; see the notes after them."], "sort": "scission of its H–H bond", "lengths_at_its_top_Å": {"H–H, parting": 1.21}, "bader_charge_of_the_gas's_atoms_at_its_end_e": -0.9, "barrier_eV": {"r²SCAN+rVV10": 0.07, "rev-vdW-DF2": 0.11, "optB88-vdW": 0.14, "spread": "0.07 eV"}, "top_eV": {"r²SCAN+rVV10": -0.01, "rev-vdW-DF2": 0.2, "optB88-vdW": 0.31, "spread": "0.32 eV"}, "reaction_energy_eV": {"r²SCAN+rVV10": -0.85, "rev-vdW-DF2": -0.57, "optB88-vdW": -0.46, "spread": "0.39 eV (46%)"}, "vibrations": "calculated", "log10_prefactor_per_second_at_400_C": 13.0, "notes_on_the_results": {"doubts": ["By r²SCAN+rVV10 at 400 °C its H could return within a second, so its rate holds only if that H is carried off.", "Its reaction energy is that of a lower form of the product, to which no way was calculated."]}}, "log10_rate_of_the_fastest_reaction_per_site_per_second": {"r²SCAN+rVV10": [4.6, 4.6, 4.6], "rev-vdW-DF2": [2.5, 3.0, 3.3], "optB88-vdW": [1.5, 2.1, 2.6], "spread": [3.1, 2.5, 2.0]}}}, "co_reactant_on_what_the_precursor_leaves_at_250_C": {"SiO₂": {"the_fragment": "It's the product of O–H* + MoOCl₄ → O–MoOCl₃* + HCl. The fragment is taken as given. By r²SCAN+rVV10 at 250 °C and 10 Pa it forms at 10^1.4 s⁻¹ for each site. That first reaction has doubts of its own. An atom that is called the face's may be the fragment's.", "cell": "1.45 nm², 105 atoms before the gas, 1×1 k-points and 540 eV", "whole_molecule": {"held_by": "no bond or hydrogen bond, going by distances", "shortest_distances_Å": {"its H to the face's Cl": 3.47}, "bader_charge_of_the_bound_molecule_e": 0.0, "binding_energy_eV": {"r²SCAN+rVV10": -0.02, "rev-vdW-DF2": -0.02, "optB88-vdW": -0.03, "HSE06-D3(BJ)": -0.04, "ωB97M-V": -0.03, "spread": "0.02 eV"}, "vibrations": "calculated", "desorption": {"log10_prefactor_per_second_at_400_C": 11.1, "log10_rate_constant_per_second": {"r²SCAN+rVV10": [12.0, 11.8, 11.6], "rev-vdW-DF2": [11.9, 11.8, 11.6], "optB88-vdW": [11.9, 11.7, 11.6], "HSE06-D3(BJ)": [11.8, 11.7, 11.5], "ωB97M-V": [11.9, 11.7, 11.6], "spread": [0.2, 0.1, 0.1]}}}, "fastest_reaction_by_r²SCAN+rVV10_at_400_C": {"equation": "MoOCl₃* + H₂ → MoHOCl₂* + HCl", "sort": "transfer of its hydrogen to the fragment's Cl", "lengths_at_its_top_Å": {"H–H, parting": 0.79, "H–Cl, forming": 2.05, "Mo–H, forming": 2.06}, "barrier_eV": {"r²SCAN+rVV10": 1.24, "rev-vdW-DF2": 1.26, "optB88-vdW": 1.28, "HSE06-D3(BJ)": 1.26, "ωB97M-V": 1.21, "spread": "0.07 eV (6%)"}, "top_eV": {"r²SCAN+rVV10": 1.21, "rev-vdW-DF2": 1.24, "optB88-vdW": 1.25, "HSE06-D3(BJ)": 1.22, "ωB97M-V": 1.18, "spread": "0.07 eV (6%)"}, "reaction_energy_with_the_by_product_in_the_gas_eV": {"r²SCAN+rVV10": 1.04, "rev-vdW-DF2": 1.02, "optB88-vdW": 1.09, "HSE06-D3(BJ)": 0.84, "ωB97M-V": 0.74, "spread": "0.35 eV (34%)"}, "desorption_barrier_of_the_by_product_eV": {"r²SCAN+rVV10": 0.39, "rev-vdW-DF2": 0.35, "optB88-vdW": 0.45, "HSE06-D3(BJ)": 0.42, "ωB97M-V": 0.39, "spread": "0.10 eV (26%)"}, "vibrations": "calculated", "log10_prefactor_per_second_at_400_C": 8.9}, "log10_rate_of_the_fastest_reaction_per_site_per_second": {"r²SCAN+rVV10": [-8.8, -6.0, -4.2], "rev-vdW-DF2": [-9.0, -6.2, -4.3], "optB88-vdW": [-9.1, -6.2, -4.4], "HSE06-D3(BJ)": [-8.8, -6.0, -4.2], "ωB97M-V": [-8.5, -5.8, -4.0], "spread": [0.6, 0.4, 0.4]}, "other_reactions": [{"equation": "MoOCl₃* + H₂ → MoHCl₃(OH)*", "r²SCAN+rVV10": {"top_eV": 2.19, "reaction_energy_eV": 1.09}, "notes_on_the_results": {"doubts": ["At 400 °C its product mostly falls back."]}}]}}, "comparison": {"about": "These are calculated steps on ideal slabs, and no forecast of whether or where a film grows, even where the methods agree. A rule that we built on such steps called 22 of 50 published cases of selective deposition rightly (44%), where always saying “no selectivity” gets 25. What follows comes from the same states as the rates above. The precursor's uptake is how often an empty site gains it for at least a second. Where the bound molecule stays that long, every collision is assumed to count, less any that a calculated saddle before that state turns back. Otherwise it's the collisions times the chance of its likeliest reaction that leaves its central atom there. It has a range where a product can fall back or carry that atom off, or where the whole molecule, if it ignored its neighbours, would fill most sites but leaves within a second, as the further step that uses that state up takes a second or no time. Where r²SCAN+rVV10 has a by-product leave within that second, its calculated exit is the further step, and gives no range.", "log10_of_the_precursor's_uptake_on_NiAl(110)_over_that_on_SiO₂": {"r²SCAN+rVV10": [2.7, 3.1, 3.3], "rev-vdW-DF2": [3.6, 3.8, 3.8], "optB88-vdW": [2.4, 2.8, 3.0], "spread": [1.2, 1.0, 0.8]}, "at_400_C": "By r²SCAN+rVV10, on NiAl(110) the precursor binds by 3.2 eV and stays, and is assumed to be taken up at every collision, which is an upper limit, as any barrier on its way in is left out. On SiO₂ the precursor is taken up by reacting (O–H* + MoOCl₄ → O–MoOCl₃* + HCl), at about 10^1 s⁻¹. On SiO₂ that reaction may have an easier way than the one that is given, so the rate may be too low. Its calculated uptake is at least tenfold faster on NiAl(110) by all 3 methods. It's over 1 s⁻¹ on both by all 3 methods."}, "run_times": {"about": "Measured hours of all the calculations that this pair draws on, most of which other records share. A card is a GPU.", "programs": ["dft", "dft", "PET-MAD-S 1.6.0", "simple-dftd3 1.7"], "r²SCAN+rVV10": {"core_hours": 415.48}, "rev-vdW-DF2": {"core_hours": 24.2}, "optB88-vdW": {"core_hours": 27.0}, "HSE06-D3(BJ)": {"core_hours": 8.16, "card_hours": 0.06}, "ωB97M-V": {"core_hours": 15.48, "card_hours": 0.13}, "searches, and other runs": {"core_hours": 145.16, "card_hours": 0.1}}}